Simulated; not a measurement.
{"formula": "Cu15Si4", "space_group": "I-43d", "property": "shifts of the vibrations at Γ with pressure", "method": {"name": "harmonic modes at Γ, from force constants by perturbation theory in r²SCAN, in cells with 2% less and more volume, with the shape and atoms relaxed", "program": "The DFT code, with our own scripts for the modes and their slopes", "known_error": "In our only test on a metal, Sb, the slope was nearly twice the measured one, while in 14 insulators without moments, half of 62 measured slopes, all under 10 cm⁻¹ per GPa, were met within 0.4."}, "notes": ["A Grüneisen parameter is −d ln ν/d ln V, and a slope is that times the frequency over the bulk modulus, both at zero pressure and 0 K.", "Under 50 cm⁻¹ neither a Grüneisen parameter nor a slope counts as a value, since a small error in the forces can change them much.", "In our tests, two codes' Grüneisen parameters differed by up to 0.15 for lines above 170 cm⁻¹, and mostly by up to 0.4 for those from 90 to 150, and none under 90 was compared. For a line near 90 cm⁻¹ that pressure softens fast, they were −5.9 and −4.4.", "In our tests on 20 non-magnetic metals in r²SCAN, 1.5 times the k-points along each axis changed the highest line's Grüneisen parameter by 3% or less in 18, and by 10 and 14% in the other two.", "The k-points can move a metal's low modes far: in our tests a denser mesh raised one by half in one metal, and made a large imaginary one real in another."], "caution": "Some of these results are doubtful; see the notes after them.", "values": {"highest_mode_slope_cm-1_per_GPa": 3.5, "highest_mode_gruneisen_parameter": 1.76, "least_gruneisen_parameter_of_modes_from_50_cm-1": 1.76, "modes": [{"frequency_cm-1": 45, "symmetry": "T2", "allowed_in": "Raman and infrared", "gruneisen_parameter": null, "slope_cm-1_per_GPa": null, "kinetic_energy_and_motion": "Cu 97%"}, {"frequency_cm-1": 70, "symmetry": "T1", "allowed_in": "neither Raman nor infrared", "gruneisen_parameter": 2.2, "slope_cm-1_per_GPa": 0.9, "kinetic_energy_and_motion": "Cu 98%"}, {"frequency_cm-1": 78, "symmetry": "T2", "allowed_in": "Raman and infrared", "gruneisen_parameter": 2.8, "slope_cm-1_per_GPa": 1.3, "kinetic_energy_and_motion": "Cu 99%"}, {"frequency_cm-1": 89, "symmetry": "T2", "allowed_in": "Raman and infrared", "gruneisen_parameter": 2.9, "slope_cm-1_per_GPa": 1.6, "kinetic_energy_and_motion": "Cu 99%"}, {"frequency_cm-1": 98, "symmetry": "E", "allowed_in": "Raman", "gruneisen_parameter": 3.0, "slope_cm-1_per_GPa": 1.8, "kinetic_energy_and_motion": "Cu 99%"}, {"frequency_cm-1": 102, "symmetry": "E", "allowed_in": "Raman", "gruneisen_parameter": 2.8, "slope_cm-1_per_GPa": 1.7, "kinetic_energy_and_motion": "Cu 100%"}, {"frequency_cm-1": 102, "symmetry": "A2", "allowed_in": "neither Raman nor infrared", "gruneisen_parameter": 2.5, "slope_cm-1_per_GPa": 1.6, "kinetic_energy_and_motion": "Cu 100%"}, {"frequency_cm-1": 103, "symmetry": "T1", "allowed_in": "neither Raman nor infrared", "gruneisen_parameter": 2.5, "slope_cm-1_per_GPa": 1.6, "kinetic_energy_and_motion": "Cu 99%"}, {"frequency_cm-1": 104, "symmetry": "T1", "allowed_in": "neither Raman nor infrared", "gruneisen_parameter": 1.8, "slope_cm-1_per_GPa": 1.1, "kinetic_energy_and_motion": "Cu 96%"}, {"frequency_cm-1": 117, "symmetry": "T2", "allowed_in": "Raman and infrared", "gruneisen_parameter": 2.4, "slope_cm-1_per_GPa": 1.7, "kinetic_energy_and_motion": "Cu 93%"}, {"frequency_cm-1": 120, "symmetry": "A1", "allowed_in": "Raman", "gruneisen_parameter": 2.2, "slope_cm-1_per_GPa": 1.6, "kinetic_energy_and_motion": "Cu 98%"}, {"frequency_cm-1": 121, "symmetry": "A2", "allowed_in": "neither Raman nor infrared", "gruneisen_parameter": 2.7, "slope_cm-1_per_GPa": 2.0, "kinetic_energy_and_motion": "Cu 100%"}, {"frequency_cm-1": 136, "symmetry": "E", "allowed_in": "Raman", "gruneisen_parameter": 2.7, "slope_cm-1_per_GPa": 2.2, "kinetic_energy_and_motion": "Cu 94%"}, {"frequency_cm-1": 137, "symmetry": "T1", "allowed_in": "neither Raman nor infrared", "gruneisen_parameter": 2.4, "slope_cm-1_per_GPa": 2.0, "kinetic_energy_and_motion": "Cu 99%"}, {"frequency_cm-1": 143, "symmetry": "A1", "allowed_in": "Raman", "gruneisen_parameter": 2.3, "slope_cm-1_per_GPa": 2.0, "kinetic_energy_and_motion": "Cu 80%, Si 20%"}, {"frequency_cm-1": 144, "symmetry": "T2", "allowed_in": "Raman and infrared", "gruneisen_parameter": 2.5, "slope_cm-1_per_GPa": 2.2, "kinetic_energy_and_motion": "Cu 99%"}, {"frequency_cm-1": 150, "symmetry": "T1", "allowed_in": "neither Raman nor infrared", "gruneisen_parameter": 2.4, "slope_cm-1_per_GPa": 2.2, "kinetic_energy_and_motion": "Cu 98%"}, {"frequency_cm-1": 157, "symmetry": "T1", "allowed_in": "neither Raman nor infrared", "gruneisen_parameter": 2.3, "slope_cm-1_per_GPa": 2.2, "kinetic_energy_and_motion": "Cu 96%"}, {"frequency_cm-1": 158, "symmetry": "E", "allowed_in": "Raman", "gruneisen_parameter": 2.2, "slope_cm-1_per_GPa": 2.1, "kinetic_energy_and_motion": "Cu 91%"}, {"frequency_cm-1": 160, "symmetry": "T2", "allowed_in": "Raman and infrared", "gruneisen_parameter": 2.2, "slope_cm-1_per_GPa": 2.1, "kinetic_energy_and_motion": "Cu 96%"}, {"frequency_cm-1": 175, "symmetry": "T1", "allowed_in": "neither Raman nor infrared", "gruneisen_parameter": 2.32, "slope_cm-1_per_GPa": 2.5, "kinetic_energy_and_motion": "Cu 100%"}, {"frequency_cm-1": 177, "symmetry": "T2", "allowed_in": "Raman and infrared", "gruneisen_parameter": 1.99, "slope_cm-1_per_GPa": 2.2, "kinetic_energy_and_motion": "Cu 94%"}, {"frequency_cm-1": 177, "symmetry": "T1", "allowed_in": "neither Raman nor infrared", "gruneisen_parameter": 2.39, "slope_cm-1_per_GPa": 2.6, "kinetic_energy_and_motion": "Cu 99%"}, {"frequency_cm-1": 181, "symmetry": "E", "allowed_in": "Raman", "gruneisen_parameter": 2.36, "slope_cm-1_per_GPa": 2.6, "kinetic_energy_and_motion": "Cu 95%"}, {"frequency_cm-1": 197, "symmetry": "T2", "allowed_in": "Raman and infrared", "gruneisen_parameter": 2.19, "slope_cm-1_per_GPa": 2.6, "kinetic_energy_and_motion": "Cu 85%"}, {"frequency_cm-1": 198, "symmetry": "T1", "allowed_in": "neither Raman nor infrared", "gruneisen_parameter": 2.14, "slope_cm-1_per_GPa": 2.6, "kinetic_energy_and_motion": "Cu 92%"}, {"frequency_cm-1": 199, "symmetry": "E", "allowed_in": "Raman", "gruneisen_parameter": 2.71, "slope_cm-1_per_GPa": 3.3, "kinetic_energy_and_motion": "Cu 96%"}, {"frequency_cm-1": 206, "symmetry": "T2", "allowed_in": "Raman and infrared", "gruneisen_parameter": 2.29, "slope_cm-1_per_GPa": 2.9, "kinetic_energy_and_motion": "Cu 98%"}, {"frequency_cm-1": 207, "symmetry": "A2", "allowed_in": "neither Raman nor infrared", "gruneisen_parameter": 2.06, "slope_cm-1_per_GPa": 2.6, "kinetic_energy_and_motion": "Cu 96%"}, {"frequency_cm-1": 210, "symmetry": "T1", "allowed_in": "neither Raman nor infrared", "gruneisen_parameter": 2.22, "slope_cm-1_per_GPa": 2.9, "kinetic_energy_and_motion": "Cu 88%"}, {"frequency_cm-1": 223, "symmetry": "T1", "allowed_in": "neither Raman nor infrared", "gruneisen_parameter": 2.21, "slope_cm-1_per_GPa": 3.0, "kinetic_energy_and_motion": "Cu 81%, Si 19%"}, {"frequency_cm-1": 230, "symmetry": "T2", "allowed_in": "Raman and infrared", "gruneisen_parameter": 2.17, "slope_cm-1_per_GPa": 3.1, "kinetic_energy_and_motion": "Cu 74%, Si 26%"}, {"frequency_cm-1": 235, "symmetry": "T2", "allowed_in": "Raman and infrared", "gruneisen_parameter": 2.18, "slope_cm-1_per_GPa": 3.1, "kinetic_energy_and_motion": "Cu 96%"}, {"frequency_cm-1": 235, "symmetry": "E", "allowed_in": "Raman", "gruneisen_parameter": 2.12, "slope_cm-1_per_GPa": 3.1, "kinetic_energy_and_motion": "Cu 95%"}, {"frequency_cm-1": 255, "symmetry": "A1", "allowed_in": "Raman", "gruneisen_parameter": 2.35, "slope_cm-1_per_GPa": 3.7, "kinetic_energy_and_motion": "Cu 100%"}, {"frequency_cm-1": 262, "symmetry": "A2", "allowed_in": "neither Raman nor infrared", "gruneisen_parameter": 2.09, "slope_cm-1_per_GPa": 3.4, "kinetic_energy_and_motion": "Cu 82%, Si 18%"}, {"frequency_cm-1": 288, "symmetry": "T2", "allowed_in": "Raman and infrared", "gruneisen_parameter": 2.33, "slope_cm-1_per_GPa": 4.1, "kinetic_energy_and_motion": "Si 73%, Cu 27%; stretches Cu–Si"}, {"frequency_cm-1": 290, "symmetry": "A1", "allowed_in": "Raman", "gruneisen_parameter": 2.33, "slope_cm-1_per_GPa": 4.2, "kinetic_energy_and_motion": "Si 78%, Cu 22%; stretches Cu–Si"}, {"frequency_cm-1": 306, "symmetry": "T2", "allowed_in": "Raman and infrared", "gruneisen_parameter": 1.98, "slope_cm-1_per_GPa": 3.7, "kinetic_energy_and_motion": "Si 79%, Cu 21%; stretches Cu–Si"}, {"frequency_cm-1": 308, "symmetry": "T1", "allowed_in": "neither Raman nor infrared", "gruneisen_parameter": 2.04, "slope_cm-1_per_GPa": 3.9, "kinetic_energy_and_motion": "Si 87%; stretches Cu–Si"}, {"frequency_cm-1": 311, "symmetry": "A2", "allowed_in": "neither Raman nor infrared", "gruneisen_parameter": 2.09, "slope_cm-1_per_GPa": 4.0, "kinetic_energy_and_motion": "Si 78%, Cu 22%; stretches Cu–Si"}, {"frequency_cm-1": 318, "symmetry": "T1", "allowed_in": "neither Raman nor infrared", "gruneisen_parameter": 1.92, "slope_cm-1_per_GPa": 3.7, "kinetic_energy_and_motion": "Si 81%, Cu 19%; stretches Cu–Si"}, {"frequency_cm-1": 321, "symmetry": "E", "allowed_in": "Raman", "gruneisen_parameter": 1.97, "slope_cm-1_per_GPa": 3.9, "kinetic_energy_and_motion": "Si 76%, Cu 24%; stretches Cu–Si"}, {"frequency_cm-1": 323, "symmetry": "T2", "allowed_in": "Raman and infrared", "gruneisen_parameter": 1.99, "slope_cm-1_per_GPa": 4.0, "kinetic_energy_and_motion": "Si 67%, Cu 33%; stretches Cu–Si"}, {"frequency_cm-1": 324, "symmetry": "T1", "allowed_in": "neither Raman nor infrared", "gruneisen_parameter": 1.87, "slope_cm-1_per_GPa": 3.7, "kinetic_energy_and_motion": "Si 79%, Cu 21%; stretches Cu–Si"}, {"frequency_cm-1": 329, "symmetry": "E", "allowed_in": "Raman", "gruneisen_parameter": 1.76, "slope_cm-1_per_GPa": 3.5, "kinetic_energy_and_motion": "Si 93%; stretches Cu–Si"}], "bulk_modulus_GPa": 163}, "structure": {"cell": {"a": 9.613}, "sites": [["Cu", "12a", 0.375, 0, 0.25], ["Cu", "48e", 0.0388, 0.3874, 0.1626], ["Si", "16c", 0.2059, 0.2059, 0.2059]], "relaxed_in": "r²SCAN", "starting_structure": "a measured one from the Crystallography Open Database"}, "ground_state": {"method": "r²SCAN", "program": "dft", "energy_above_hull_meV_per_atom": 2, "magnetic_order": "none"}, "notes_on_the_results": {"notes": ["If it's really a metal, free electrons largely hide the infrared lines.", "A separate calculation of its harmonic spectrum, by frozen waves, found no imaginary mode at its own wavevectors."]}, "run_times": {"this_property": ["r²SCAN relaxation in a fixed cell, 3 runs (38 atoms, 6×6×6 k-mesh, 3 steps): 34 to 60 s each on 16 vCPUs, summing to 2.1 min.", "r²SCAN DFPT Γ-point phonons with their ground state, 3 runs (38 atoms, 6×6×6 k-mesh): 3.0 to 4.1 h each on 32 vCPUs (Intel Xeon), summing to 11 h.", "Together these used 341 vCPU-hours."]}}